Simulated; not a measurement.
{"material": "amorphous SiO₂/largely crystalline HfO₂ with an oxide layer of 75% Ti and 25% Ce", "family": "dipole layers between amorphous silica and largely crystalline hafnia", "design": {"dopant": "Ti", "codopant": "Ce", "share": 25}, "added_cations_1e14_per_cm2": {"Ce": 1.81, "Ti": 5.44}, "method": "Learned potentials made this structure. NEP89 quenched the two films, and PET-MAD relaxed them, and then, with every mass set to 25 u, melted the middle of the stack at 5000 K, held it at 3200 K for 4.5 ps, cooled it to 1400 K in 9 ps and then to 100 K, and relaxed it. r²SCAN at 500 eV (PAW, Γ point, dipole correction) then relaxed it for up to 12 steps, towards 0.12 eV/Å. Atoms tagged 0 stayed where the potentials put them, and those tagged 2 moved as one body. The undoped stacks' and crystalline oxides' values were calculated beforehand in the DFT code, with the same PAW files. A threshold shift is the vacuum step of a blank, which is the same stack with a layer of HfO₂, less this stack's.", "check_against_measurements": "This method missed its check: for six elements, differences between mean shifts were 0.32 V off, where 0.25 was allowed and predicting no change gives 0.44. That supports a large change's direction, and not its size. The other quantities are unchecked. No measured shift was compared for Ce. Measured with Ti alone, in other stacks: about +0.25 V for 1 nm of its oxide (Maeng et al., Applied Physics Letters 96, 082905, 2010).", "limits": "There is no silicon channel, gate metal or fixed charge, and the layer was put at the interface by hand. The potentials have no explicit long-range electrostatics. PET-MAD's energies favour large dipoles more than r²SCAN's do, so it probably exaggerates differences between layers. The slab's free faces can set its gap. The melt's height is fixed by an assumed volume for each oxide, which the added thickness mostly repeats.", "note": "This is one small glass. Its step scatters from glass to glass by 0.6 to 1.2 V, depending on the layer, so only the mean of many is a prediction. A state's shares are as the DFT code divides it among the atoms, and another division would give other shares.", "zero_of_the_shifts": "The blank only adds HfO₂ to HfO₂, which should shift nothing, yet its vacuum step lies 0.26 ± 0.05 V from that of the stack with no layer, for an unknown cause. So the zero of these shifts is unsure by about that much, and those from the blank were mostly more negative than the measured ones.", "threshold_shift_of_all_cells_V": {"mean": -0.278, "standard_error": 0.061, "cells": 122, "mean_from_the_stack_with_no_layer": -0.015}, "r2SCAN": {"vacuum_step_hafnia_less_silica_eV": -1.588, "slab_gap_eV": 1.423, "highest_filled_state_shares": {"O": 0.92, "Si": 0.01, "Hf": 0.02, "Ti": 0.03, "Ce": 0.02}, "lowest_empty_state_shares": {"O": 0.04, "Si": 0.0, "Hf": 0.0, "Ti": 0.0, "Ce": 0.96}, "threshold_shift_V": -0.237, "largest_force_left_eV_per_angstrom": 0.67, "dopants": {"Ce": {"effective_coordination_number": 4.67, "oxygen_bond_angstrom": 2.211, "share_of_its_oxygens_on_Si": 0.67, "share_of_its_oxygens_on_Hf": 0.33}, "Ti": {"effective_coordination_number": 4.1, "oxygen_bond_angstrom": 1.852, "share_of_its_oxygens_on_Si": 0.22, "share_of_its_oxygens_on_Hf": 0.61}}, "Si_O_Si_bridges": 41, "oxygens_on_one_Si": 14, "O_O_bonds": 0}, "structure_from_the_learned_potentials": {"cell_angstrom": [10.5, 10.5, 29.0], "elements": "O Si O O O O O O Si Si O O O Si O O O Si O O Si O O O Si Si O Si Si Si Si O O O O O O Si Si O Si O Si O O O O O Si Si O O O Si O O O Si O O Si O Si O O Si Si O O O O O Hf O O O Hf O O O O O O O O O Hf O Hf O O O O O O O Hf O O O O O Hf O Hf O O O Hf O Hf Hf Hf O O O Hf O Hf Hf O O O Hf Hf O Hf O Hf O O Hf O O O Hf O Hf Hf Hf O Hf O O Ti O Ti O Ti O O O O O O Ti Ce Ce Ti O O O O O O Ti O O", "tags": "110000110001111101010001101100011000100010010101110001001001010101101000212111222211222212122122111221111212222212121111211221222122111112122111111111111111111111111111", "positions_angstrom": [[0.33, 2.466, 10.164], [0.768, 1.165, 9.366], [7.84, 9.416, 5.777], [8.157, 5.403, 7.567], [1.144, 0.239, 6.024], [3.814, 4.537, 5.765], [6.742, 8.932, 10.635], [6.726, 0.885, 9.82], [5.002, 1.686, 6.3], [2.759, 5.348, 6.727], [5.724, 2.92, 5.554], [5.778, 6.927, 17.738], [2.289, 6.77, 10.816], [2.613, 9.467, 13.896], [3.928, 8.839, 14.599], [3.13, 4.211, 11.062], [7.448, 3.324, 9.075], [10.077, 3.624, 10.973], [1.737, 1.59, 8.146], [4.396, 10.115, 10.055], [8.158, 5.497, 5.939], [0.932, 2.723, 5.826], [3.029, 6.828, 6.146], [9.416, 4.752, 9.977], [7.107, 8.993, 12.254], [9.995, 9.21, 8.83], [9.949, 8.536, 10.287], [4.19, 3.08, 11.543], [6.322, 9.556, 6.343], [4.019, 7.942, 6.761], [8.679, 4.283, 8.617], [4.918, 5.852, 10.202], [4.577, 2.078, 15.456], [1.177, 5.092, 6.626], [6.14, 9.698, 7.961], [0.122, 8.522, 5.781], [3.568, 1.589, 11.708], [4.744, 5.787, 8.623], [5.435, 4.437, 6.008], [9.903, 0.354, 8.879], [3.536, 5.796, 11.125], [5.652, 0.36, 5.683], [0.051, 3.935, 6.404], [4.076, 6.171, 12.602], [9.838, 3.474, 7.799], [5.268, 2.972, 10.341], [8.956, 8.503, 7.817], [1.743, 0.239, 10.309], [3.204, 0.15, 11.043], [6.215, 2.296, 9.228], [4.578, 7.365, 8.198], [5.369, 8.294, 5.93], [9.338, 4.465, 5.45], [8.564, 0.069, 14.086], [8.583, 6.984, 5.539], [2.973, 9.179, 6.671], [8.916, 2.905, 11.85], [1.333, 9.26, 6.628], [5.412, 1.902, 7.845], [4.858, 5.629, 15.001], [9.041, 8.372, 6.195], [2.856, 9.598, 12.252], [1.845, 1.586, 6.526], [8.506, 9.813, 12.63], [5.596, 4.886, 7.57], [4.107, 4.997, 13.741], [5.985, 9.956, 9.595], [3.397, 1.702, 6.117], [1.357, 8.435, 13.935], [3.217, 5.222, 8.31], [0.969, 8.95, 8.184], [6.674, 5.241, 5.31], [6.374, 7.675, 23.264], [10.079, 0.354, 14.476], [10.33, 5.936, 23.638], [7.5, 6.183, 15.886], [4.882, 7.771, 19.365], [1.065, 0.893, 18.15], [2.272, 9.433, 23.685], [5.077, 9.424, 23.634], [2.591, 4.177, 21.861], [10.372, 4.188, 21.674], [6.197, 9.487, 19.009], [1.817, 2.61, 16.241], [2.273, 5.927, 23.679], [7.847, 0.678, 21.873], [6.373, 0.676, 23.261], [7.519, 9.429, 23.69], [0.82, 0.808, 15.921], [10.378, 0.679, 21.677], [7.75, 9.777, 15.244], [10.323, 2.44, 23.628], [2.597, 0.678, 21.87], [3.544, 8.115, 17.917], [5.128, 7.669, 21.676], [7.85, 7.682, 21.88], [0.766, 7.517, 15.964], [3.82, 9.537, 20.021], [8.748, 0.236, 18.09], [5.12, 4.174, 21.668], [2.267, 2.432, 23.68], [2.576, 6.811, 15.856], [5.191, 0.778, 19.533], [9.022, 9.421, 20.125], [0.149, 3.869, 16.593], [10.38, 7.694, 21.685], [10.222, 6.404, 13.077], [7.844, 4.184, 21.868], [3.711, 5.926, 22.151], [7.514, 2.429, 23.679], [8.962, 5.932, 22.164], [1.123, 4.181, 23.257], [4.41, 7.331, 16.02], [5.126, 0.671, 21.673], [8.347, 7.709, 18.098], [5.076, 5.92, 23.63], [2.427, 9.752, 18.35], [9.27, 2.323, 19.903], [10.019, 7.773, 19.471], [7.334, 9.333, 17.289], [5.072, 2.427, 23.626], [6.74, 0.986, 16.843], [4.246, 3.82, 17.708], [1.129, 7.682, 23.268], [1.124, 0.681, 23.262], [4.161, 5.93, 19.982], [3.713, 9.428, 22.156], [7.519, 5.925, 23.688], [8.957, 2.433, 22.154], [5.621, 9.081, 16.314], [10.329, 9.44, 23.648], [3.707, 2.428, 22.15], [4.066, 2.406, 20.097], [9.542, 2.16, 16.63], [0.996, 9.299, 19.656], [9.872, 4.202, 19.507], [0.495, 7.18, 17.913], [6.369, 4.176, 23.256], [10.211, 0.475, 19.554], [8.966, 9.432, 22.168], [2.598, 7.68, 21.872], [5.103, 4.154, 19.485], [6.561, 2.199, 19.108], [9.266, 6.006, 20.082], [8.407, 6.636, 14.236], [4.747, 3.649, 12.98], [7.53, 6.041, 17.649], [2.511, 4.652, 14.001], [7.942, 1.866, 17.738], [5.934, 9.889, 12.94], [0.635, 4.312, 11.949], [2.343, 0.402, 14.595], [7.705, 1.498, 14.04], [3.848, 0.779, 17.91], [9.408, 7.792, 15.144], [3.593, 2.413, 16.858], [5.521, 0.212, 14.85], [0.718, 7.816, 11.812], [8.658, 3.077, 13.621], [10.385, 3.272, 14.366], [6.804, 4.97, 19.024], [0.245, 5.512, 15.493], [8.918, 4.453, 17.703], [1.341, 9.447, 16.599], [0.928, 4.075, 18.438], [0.748, 4.821, 13.695], [7.363, 7.548, 12.994], [8.133, 4.716, 13.861]]}, "structure_after_r2SCAN": {"cell_angstrom": [10.5, 10.5, 29.0], "elements": "O Si O O O O O O Si Si O O O Si O O O Si O O Si O O O Si Si O Si Si Si Si O O O O O O Si Si O Si O Si O O O O O Si Si O O O Si O O O Si O O Si O Si O O Si Si O O O O O Hf O O O Hf O O O O O O O O O Hf O Hf O O O O O O O Hf O O O O O Hf O Hf O O O Hf O Hf Hf Hf O O O Hf O Hf Hf O O O Hf Hf O Hf O Hf O O Hf O O O Hf O Hf Hf Hf O Hf O O Ti O Ti O Ti O O O O O O Ti Ce Ce Ti O O O O O O Ti O O", "tags": "110000110001111101010001101100011000100010010101110001001001010101101000212111222211222212122122111221111212222212121111211221222122111112122111111111111111111111111111", "positions_angstrom": [[0.2, 2.485, 10.185], [0.732, 1.221, 9.363], [7.84, 9.416, 5.777], [8.157, 5.403, 7.567], [1.144, 0.239, 6.024], [3.814, 4.537, 5.765], [6.607, 8.796, 10.52], [6.739, 0.836, 9.821], [5.002, 1.686, 6.3], [2.759, 5.348, 6.727], [5.724, 2.92, 5.554], [5.578, 7.307, 17.583], [2.075, 6.485, 10.51], [2.277, 9.178, 13.456], [3.521, 8.661, 14.343], [3.046, 3.958, 10.92], [7.448, 3.324, 9.075], [10.015, 3.646, 11.045], [1.737, 1.59, 8.146], [4.355, 10.15, 9.9], [8.158, 5.497, 5.939], [0.932, 2.723, 5.826], [3.029, 6.828, 6.146], [9.374, 4.788, 10.007], [6.863, 8.742, 12.141], [9.995, 9.21, 8.83], [9.916, 8.461, 10.253], [4.178, 2.955, 11.506], [6.322, 9.556, 6.343], [4.019, 7.942, 6.761], [8.679, 4.283, 8.617], [4.798, 5.772, 10.221], [3.977, 1.984, 15.229], [1.177, 5.092, 6.626], [6.14, 9.698, 7.961], [0.122, 8.522, 5.781], [3.682, 1.42, 11.778], [4.744, 5.787, 8.623], [5.435, 4.437, 6.008], [9.903, 0.354, 8.879], [3.324, 5.572, 10.969], [5.652, 0.36, 5.683], [0.051, 3.935, 6.404], [3.581, 6.004, 12.504], [9.838, 3.474, 7.799], [5.297, 2.906, 10.351], [8.956, 8.503, 7.817], [1.734, 0.375, 10.31], [3.187, 0.083, 10.946], [6.238, 2.257, 9.223], [4.578, 7.365, 8.198], [5.369, 8.294, 5.93], [9.338, 4.465, 5.45], [8.083, -0.05, 13.957], [8.583, 6.984, 5.539], [2.973, 9.179, 6.671], [8.908, 3.01, 12.033], [1.333, 9.26, 6.628], [5.412, 1.902, 7.845], [4.623, 5.664, 14.854], [9.041, 8.372, 6.195], [2.852, 9.368, 11.953], [1.845, 1.586, 6.526], [8.198, 9.603, 12.577], [5.596, 4.886, 7.57], [3.871, 4.903, 13.674], [5.948, 9.936, 9.554], [3.397, 1.702, 6.117], [1.038, 8.129, 13.461], [3.217, 5.222, 8.31], [0.969, 8.95, 8.184], [6.674, 5.241, 5.31], [5.88, 7.781, 23.051], [9.533, 0.557, 14.283], [9.836, 6.042, 23.424], [7.107, 6.181, 15.766], [4.437, 7.892, 19.177], [0.318, 0.713, 17.647], [1.778, 9.538, 23.471], [4.583, 9.53, 23.42], [2.096, 4.283, 21.647], [9.877, 4.294, 21.461], [5.692, 9.657, 18.881], [1.382, 2.476, 16.147], [1.778, 6.032, 23.465], [7.352, 0.784, 21.66], [5.878, 0.781, 23.047], [7.024, 9.535, 23.477], [0.634, 0.708, 15.423], [9.883, 0.785, 21.464], [7.393, 9.688, 15.19], [9.828, 2.546, 23.415], [2.102, 0.783, 21.656], [3.144, 8.145, 17.693], [4.633, 7.775, 21.462], [7.355, 7.788, 21.666], [0.474, 7.442, 15.802], [3.289, 9.592, 19.803], [8.1, 0.391, 17.888], [4.626, 4.28, 21.454], [1.772, 2.537, 23.466], [2.252, 6.702, 15.657], [4.584, 0.856, 19.336], [8.533, 9.517, 19.891], [-0.346, 3.736, 16.458], [9.885, 7.799, 21.471], [9.728, 6.014, 13.078], [7.349, 4.289, 21.654], [3.216, 6.032, 21.938], [7.019, 2.534, 23.466], [8.467, 6.038, 21.95], [0.628, 4.287, 23.044], [4.043, 7.353, 15.825], [4.632, 0.777, 21.459], [8.082, 7.834, 17.852], [4.581, 6.026, 23.416], [1.863, 9.69, 18.088], [8.77, 2.45, 19.706], [9.601, 7.894, 19.287], [6.764, 9.307, 17.157], [4.577, 2.533, 23.413], [6.058, 1.022, 16.539], [3.77, 3.93, 17.459], [0.634, 7.788, 23.054], [0.629, 0.787, 23.049], [3.718, 6.03, 19.748], [3.218, 9.534, 21.943], [7.024, 6.031, 23.475], [8.462, 2.538, 21.941], [5.077, 9.203, 16.083], [9.834, 9.546, 23.435], [3.213, 2.534, 21.936], [3.498, 2.522, 19.881], [8.564, 2.484, 16.148], [0.512, 9.489, 19.527], [9.515, 4.28, 19.362], [0.306, 7.437, 17.8], [5.874, 4.282, 23.042], [9.636, 0.584, 19.266], [8.471, 9.538, 21.955], [2.103, 7.786, 21.659], [4.603, 4.218, 19.239], [5.913, 2.313, 18.841], [8.826, 6.115, 19.868], [8.124, 6.424, 14.137], [4.656, 3.642, 12.916], [7.246, 6.116, 17.512], [2.37, 4.357, 14.077], [7.224, 1.914, 17.421], [5.653, 9.56, 12.843], [0.645, 4.489, 11.853], [1.938, 0.184, 14.026], [7.173, 1.331, 13.761], [3.201, 0.806, 17.75], [9.124, 7.635, 14.959], [3.146, 2.445, 16.698], [5.005, 0.188, 14.524], [0.311, 7.048, 11.545], [8.444, 2.786, 13.811], [10.351, 3.062, 14.299], [6.288, 5.049, 18.687], [0.049, 5.374, 15.443], [8.683, 4.772, 17.574], [1.141, 9.39, 16.136], [0.52, 3.873, 18.286], [0.617, 4.6, 13.748], [7.143, 7.259, 12.779], [7.902, 4.374, 14.145]]}, "run_times": ["melt and quench of 2 cells with the learned potential PET-MAD, 64 runs (168 atoms): 2,931 to 5,860 s each on 4 vCPUs (AMD EPYC).", "r²SCAN relaxation, 128 runs (168 atoms): 215 to 11,271 s each on 16 vCPUs (AMD EPYC, Intel Xeon).", "HSE06 single point, 4 runs (168 atoms): 455 to 694 s each on 16 vCPUs (AMD EPYC)."]}